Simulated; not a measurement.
{"formula": "Sr2Ag3AuSb4", "space_group": "P-4m2", "property": "Bader charges", "method": {"name": "r²SCAN+rVV10, with Bader's analysis of the density", "program": "our DFT code", "known_error": "In our tests on over 100 crystals, our DFT code's and VASP's mean charges of an element differed by 0.01 e in the median, and by about 0.3 e at most, in perchlorates, where our DFT code's match a calculation with all the electrons."}, "notes": ["Sites are numbered by element in the order of the structure's list, and are given only where an element's atoms differ by 0.05 e or more.", "A Bader charge is not an oxidation state: in a salt it's usually smaller, and in an alloy it also counts how the atoms share the space.", "Our own script averages the atoms' charges, and gives any maximum of the density on a bond between two like atoms of a non-metal or metalloid to those atoms.", "Electrons between the atoms, as in an electride, count as an atom's unless the density has a maximum there.", "The values leave out spin–orbit coupling."], "values": {"mean_charges_e": {"Sr": 1.46, "Ag": -0.28, "Au": -0.66, "Sb": -0.35}, "charges_of_unlike_sites_e": {"Ag1": -0.12, "Ag2": -0.36, "Sb1": -0.26, "Sb2": -0.25, "Sb3": -0.45}, "mean_basin_volumes_Å3": {"Sr": 20.8, "Ag": 22.8, "Au": 25.9, "Sb": 30.0}}, "structure": {"cell": {"a": 4.668, "c": 11.749}, "sites": [["Sr", "2g", 0, 0.5, 0.2344], ["Ag", "1a", 0, 0, 0], ["Ag", "2g", 0, 0.5, 0.6394], ["Au", "1b", 0.5, 0.5, 0], ["Sb", "1c", 0.5, 0.5, 0.5], ["Sb", "1d", 0, 0, 0.5], ["Sb", "2g", 0, 0.5, 0.8662]], "relaxed_in": "r²SCAN+rVV10", "starting_structure": "a calculated one from the Alexandria database"}, "ground_state": {"method": "r²SCAN+rVV10", "program": "our DFT code", "energy_above_hull_meV_per_atom": 68, "magnetic_order": "none"}, "run_times": {"this_property": ["Our DFT code, r²SCAN+rVV10 single point with Bader charges (10 atoms, 384 k-points): 59 s on 4 vCPUs (AMD EPYC)."]}}